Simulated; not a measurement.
{"formula": "CuGe2P3", "space_group": "Cc", "property": "relaxed structure and formation energy", "method": {"name": "r²SCAN", "program": "dft", "known_error": "On compounds other than oxides and halides in our tests, it missed measured formation enthalpies by 0.06 eV per atom and volumes by 1.6% on average. Its competing phases and elements may have used any of our builds. Put on one zero, their energies agreed within 0.13 meV per atom in nine of ten, but about one magnetic run in fifty ended in another state."}, "notes": ["A learned potential took the relaxation's first steps, and DFT finished it. No distortion of lower symmetry was looked for, except any that an order of spins or orbitals brings, so the crystal may be unstable against one.", "The hull is built from a list of measured and predicted phases of these elements, in the same method. Most of those were relaxed by a learned potential and then loosely by DFT, which in a few left the potential's cell as it was.", "In our tests the cohesive energies of 22 transition metals missed by 0.4 eV per atom on average, and a compound carries its elements' errors in proportion.", "A label such as Ge1 counts that element's sites, in the structure's order.", "The formation energy is relative to fcc Cu, diamond Ge and black P (measured enthalpies usually start from red P or else from white P, which lies higher)."], "caution": "Some of these results are doubtful; see the notes after them.", "values": {"formation_energy_eV_per_atom": -0.142, "energy_above_hull_meV_per_atom": 0, "cohesive_energy_eV_per_atom": 3.78, "band_gap_eV": 0.18, "gap_is_direct": false, "least_direct_gap_eV": 0.61, "density_g_per_cm3": 4.37, "volume_Å3_per_atom": 19.11, "magnetic_order": "none", "dimensions_of_bonding": 3, "is_polar": true, "nearest_neighbours_Å": {"Cu–P": 2.25, "Ge–P": 2.3}, "neighbours": {"Cu": "4 P (3 at 2.25 and 1 at 2.27 Å) [CuP₄ tetrahedron]", "Ge1": "4 P (1 at 2.31, 1 at 2.35 and 2 at 2.37 Å) [GeP₄ tetrahedron]", "Ge2": "4 P (1 at 2.30, 2 at 2.36 and 1 at 2.37 Å) [GeP₄ tetrahedron, angles 105 to 115°]", "P1": "2 Cu at 2.25 and 2.27 Å and 2 Ge at 2.30 and 2.31 Å", "P2": "1 Cu at 2.25 Å and 3 Ge (1 at 2.36 and 2 at 2.37 Å)", "P3": "1 Cu at 2.25 Å and 3 Ge (1 at 2.35, 1 at 2.36 and 1 at 2.37 Å)"}, "shortest_distances_of_other_pairs_Å": {"Ge–Ge": 3.65, "Cu–Ge": 3.69, "Cu–Cu": 3.79}, "lowest_mixture_of_other_formulas": [{"formula": "Cu2P7", "space_group": "C2/m", "share_of_atoms": 0.5, "formation_energy_eV_per_atom": -0.154, "structure_is_from": "the Materials Project"}, {"formula": "Ge", "share_of_atoms": 0.333}, {"formula": "CuP2", "space_group": "P2_1/c", "share_of_atoms": 0.167, "formation_energy_eV_per_atom": -0.169, "structure_is_from": "the Materials Project"}], "energy_above_that_mixture_meV_per_atom": -37}, "measured": ["Measured on CuGe2P3 (phase not stated): band gap 0.9 eV (298 K).", "Measured on CuGe2P3 (phase not stated): density 4.318 g/cm³.", "Measured on CuGe2P3 (E1, F-43m): optical gap 0.9 eV (powder, 300 K, diffuse reflection)."], "structure": {"cell": {"a": 6.535, "b": 11.348, "c": 6.549, "beta": 109.2}, "sites": [["Cu", "4a", 0, 0.0843, 0], ["Ge", "4a", 0.0035, 0.2477, 0.4945], ["Ge", "4a", 0.4824, 0.0823, 0.493], ["P", "4a", 0.1103, 0.078, 0.3638], ["P", "4a", 0.1195, 0.2469, 0.8781], ["P", "4a", 0.1354, 0.4179, 0.3748]], "relaxed_in": "r²SCAN", "before_relaxation": {"source": "a calculated one from the Alexandria database", "space_group": "Cc", "cell": {"a": 6.6, "b": 11.458, "c": 6.622, "beta": 109.21}, "sites": [["Cu", "4a", 0, 0.0844, 0], ["Ge", "4a", 0.0026, 0.2476, 0.4932], ["Ge", "4a", 0.4811, 0.0821, 0.4917], ["P", "4a", 0.1088, 0.0776, 0.3624], ["P", "4a", 0.1183, 0.2469, 0.8768], ["P", "4a", 0.1351, 0.4178, 0.3737]]}}, "notes_on_the_results": {"notes": ["With a gap as narrow as this crystal's, r²SCAN can put the wrong valley lowest, as it does in Ge.", "Through its 4 P, Cu shares corners with 2 Cu (Cu–P–Cu 114°) and 10 Ge. Through its 4 P, each Ge shares corners with 5 Cu and 7 Ge (Ge–P–Ge 105 to 110°).", "Learned potentials relaxed some other structures of this formula and put them higher, and DFT didn't calculate them. The nearest are in space groups Cm and P3m1, and are estimated to lie about 160 and 175 meV per atom higher.", "The relaxed crystal is itself among the listed phases, one from Alexandria.", "No moments survive from a start with parallel spins.", "The band gap is indirect, from Γ to a point near k = (0.33, 1, −0.32). The least direct gap lies at Γ. Here k is in the reciprocal axes of the conventional cell.", "In r²SCAN, a gap as narrow as this crystal's is often half the real one, or less."]}, "run_times": {"relaxation_and_ground_state": ["The learned potential PET-MAD, first guess at the structure, which DFT may not use (12 atoms): 11 s on 4 vCPUs (AMD EPYC).", "r²SCAN single point, 5 runs (12 atoms): from 11 s (60 k-points, light settings) to 25 s (192 k-points) on 4 vCPUs (AMD EPYC), summing to 95 s.", "r²SCAN relaxation (12 atoms, 100 k-points, 5 steps): 8 s on 16 vCPUs (AMD EPYC).", "r²SCAN single point with band energies (12 atoms, 96 k-points, bands at 151 k-points): 16 s on 16 vCPUs (AMD EPYC).", "r²SCAN single point with band energies, 4 runs (12 atoms, 96 k-points): from 15 s to 22 s (both of those: bands at 17 k-points) on 4 vCPUs (AMD EPYC), summing to 79 s.", "Together these used 19 vCPU-minutes."]}}